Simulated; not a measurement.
{"formula": "SrCa8Mg4", "space_group": "I4/mmm", "property": "relaxed structure and formation energy", "method": {"name": "r²SCAN", "program": "dft", "known_error": "On alloys and other crystals with few anions or none in our tests, it missed measured formation enthalpies by 0.05 eV per atom and volumes by 1.5% on average. Its competing phases and elements may have used any of our builds. Put on one zero, their energies agreed within 0.13 meV per atom in nine of ten, but about one magnetic run in fifty ended in another state."}, "notes": ["A learned potential took the relaxation's first steps, and DFT finished it. No distortion of lower symmetry was looked for, except any that an order of spins or orbitals brings, so the crystal may be unstable against one.", "The hull is built from a list of measured and predicted phases of these elements, in the same method. Most of those were relaxed by a learned potential and then loosely by DFT, which in a few left the potential's cell as it was.", "The states at the Fermi level are averaged over about 0.1 eV.", "A label such as Ca1 counts that element's sites, in the structure's order.", "The formation energy is relative to fcc Sr (ferromagnetic in r²SCAN, unlike the real metal; the moments lower that metal by about 8 meV per Sr atom), fcc Ca and hcp Mg.", "Our list of phases has no other structure of this formula, so none was compared."], "caution": "Some of these results are doubtful; see the notes after them.", "structure": {"cell": {"a": 11.97, "c": 6.791}, "sites": [["Sr", "2a", 0, 0, 0], ["Ca", "8i", 0.3438, 0, 0], ["Ca", "8j", 0.2852, 0.5, 0], ["Mg", "8f", 0.25, 0.25, 0.25]], "relaxed_in": "r²SCAN", "before_relaxation": {"source": "a calculated one from the Alexandria database", "space_group": "I4/mmm", "cell": {"a": 11.924, "c": 6.772}, "sites": [["Sr", "2a", 0, 0, 0], ["Ca", "8i", 0.3455, 0, 0], ["Ca", "8j", 0.2837, 0.5, 0], ["Mg", "8f", 0.25, 0.25, 0.25]]}}, "values": {"formation_energy_eV_per_atom": -0.013, "energy_above_hull_meV_per_atom": 49, "cohesive_energy_eV_per_atom": 1.96, "band_gap_eV": 0.0, "states_at_fermi_level_per_eV_per_atom": 0.86, "unenhanced_sommerfeld_coefficient_mJ_per_K2_per_mol_of_atoms": 2.03, "density_g_per_cm3": 1.73, "volume_Å3_per_atom": 37.43, "magnetic_order": "ferromagnetic", "kind_of_order_is_decided_in_this_method": false, "net_moment_μB_per_formula_unit": 0.5, "dimensions_of_bonding": 3, "is_polar": false, "nearest_neighbours_Å": {"Mg–Mg": 3.4, "Ca–Mg": 3.47, "Sr–Ca": 4.11}, "neighbours": {"Sr": "12 Ca (4 at 4.11 and 8 at 4.26 Å)", "Ca1": "4 Mg at 3.62 Å, 9 Ca at 3.73 to 4.30 Å and 1 Sr at 4.11 Å", "Ca2": "4 Mg at 3.47 Å, 6 Ca (2 at 3.64, 2 at 3.73 and 2 at 3.89 Å) and 2 Sr at 4.26 Å [distorted icosahedron]", "Mg": "2 Mg at 3.40 Å and 8 Ca (4 at 3.47 and 4 at 3.62 Å)"}, "lowest_mixture_of_other_formulas": [{"formula": "CaMg2", "space_group": "P6_3/mmc", "share_of_atoms": 0.462, "formation_energy_eV_per_atom": -0.131, "structure_is_from": "the Materials Project"}, {"formula": "Ca", "share_of_atoms": 0.423}, {"formula": "Sr2Ca", "space_group": "P-3m1", "share_of_atoms": 0.115, "formation_energy_eV_per_atom": -0.01, "structure_is_from": "our own calculations"}], "energy_above_that_mixture_meV_per_atom": 49}, "notes_on_the_results": {"notes": ["The magnetic order is undecided, since no order with opposed spins was tried. DFT often gives a metal weak moments that the real one lacks, so this one's may not be real."]}, "run_times": {"relaxation_and_ground_state": ["The learned potential PET-MAD, first guess at the structure, which DFT may not use (13 atoms): 12 s on 4 vCPUs (AMD EPYC).", "r²SCAN single point, 4 runs (13 atoms): from 11 s (81 k-points, light settings) to 36 s (24 k-points, spin-polarised) on 4 vCPUs (AMD EPYC), summing to 96 s.", "r²SCAN relaxation, 2 runs (13 atoms, spin-polarised): 23 s (81 k-points, 5 steps) and 59 s (180 k-points, 4 steps) on 16 vCPUs (AMD EPYC).", "r²SCAN single point with band energies (13 atoms, 180 k-points, bands at 72 k-points, spin-polarised): 41 s on 16 vCPUs (AMD EPYC).", "Together these used 40 vCPU-minutes."]}}